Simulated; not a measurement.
{"formula": "Na3In3RuO8", "space_group": "R-3m", "property": "refractive index and optical absorption", "method": {"name": "r²SCAN by independent particles, moved to HSE06's gap, without excitons, local fields, phonons or spin–orbit coupling", "program": "dft", "known_error": "We have no test on magnets, and in our tests on 54 other crystals with direct gaps over 1.2 eV, it missed the refractive index measured below the gap by 3% on average."}, "notes": ["Spin–orbit coupling, which is left out, may change the gap and this spectrum.", "The onsets share the error of HSE06's gap. In our one test on a magnet of a 4d or 5d metal HSE06's gap was about 2 eV wider than the measured one, and in 44 magnetic insulators of 3d metals it missed by 0.7 eV on average.", "The remaining notes are on the crystal's structure and ground state.", "r²SCAN can choose the wrong magnetic order, or give one to a crystal that really has none."], "caution": "Some of these results are doubtful; see the notes after them.", "structure": {"cell": {"a": 6.415, "c": 16.302}, "sites": [["Na", "9d", 0.5, 0, 0.5], ["In", "9e", 0.5, 0, 0], ["Ru", "3a", 0, 0, 0], ["O", "6c", 0, 0, 0.2628], ["O", "18h", 0.1542, 0.8458, 0.0664]], "relaxed_in": "r²SCAN", "starting_structure": "a calculated one from the Alexandria database"}, "values": {"refractive_index_at_long_wavelengths": 1.94, "electronic_permittivity": 3.76, "refractive_index_at_589_nm": 2.0, "refractive_index_at_589_nm_by_polarisation": {"across c": 2.07, "along c": 1.86}, "birefringence_at_long_wavelengths": 0.189, "birefringence_at_589_nm": 0.224, "abbe_number": null, "onset_of_direct_absorption_at_1_per_μm_eV": 2.83, "onset_above_band_gap_eV": 0.73, "onset_of_direct_absorption_at_10_per_μm_eV": 4.44, "direct_absorption_at_589_nm_per_μm": 0, "efficiency_of_an_ideal_solar_cell_0.5_μm_thick_by_direct_absorption_percent": 5.4}, "ground_state": {"method": "r²SCAN", "program": "dft", "energy_above_hull_meV_per_atom": 34, "magnetic_order": "antiferromagnetic"}, "notes_on_the_results": {"notes": ["Every transition is moved up by 1.64 eV, which makes the least direct gap 2.13 eV, as in HSE06. The band gap in HSE06 is 2.10 eV, and without phonons nothing is absorbed between the two.", "The transition across r²SCAN's least direct gap is forbidden or nearly so: its Kane energy 2|p|²/m is under 0.01 eV. No transition at that point up to 3.0 eV higher has a mean Kane energy of 1 eV.", "Direct absorption that is under 1 per μm, but can still matter in a thick piece, begins at the least direct gap of 2.13 eV.", "Some polarisation reaches 1 per μm at 2.41 eV, but from 2.56 to 2.80 eV none does, and only at 3.50 eV do they all. By axis, it is first reached at 2.82 eV across c and 3.43 eV along c. In between, the strongest absorption falls back to 0.00 per μm, at 2.70 eV.", "Up to 9 eV, the mean ε₂, smoothed by 0.1 eV, has peaks of 0.16 at 2.9 eV, 0.34 at 3.6 eV, 2.6 at 4.9 eV and 4.9 at 7.7 eV.", "The mean index rises by 0.0262 from 656 to 486 nm, for an Abbe number of 38.1, which doesn't count, since the crystal absorbs at or near those wavelengths.", "Sunlight (AM1.5G) offers 12.5 mA/cm² above the band gap of 2.10 eV, of which a film 500 nm thick on a mirror, with no reflection at its front, absorbs 3.3. With only the radiative loss of a perfect absorber with that gap, a film's efficiency would be 5.4%. That is as uncertain as the absorption near the edge.", "The shift exceeds the gap that it corrects, so the strength of the absorption near the edge is uncertain. Where that absorption is strong, the index is uncertain too, even at long wavelengths. In a magnet one shift for all transitions is crude, and those within an ion's own shell, which colour many such crystals, are missing. Its magnetic order, with its orbitals, has less symmetry than the given structure, and so adds to any difference between polarisations. Domains, or warmth, would average that part out.", "The order of its spins splits polarisations that the given structure makes alike, so the spread of the onsets is unsure, and the birefringence may owe something to that order.", "A weaker band lies below the main absorption, and the onset at 1 per μm may be either's.", "HSE06 can hold up moments and open a false gap in a compound of a 4d or 5d metal that is really a metal, as many ruthenates and molybdates are.", "The remaining notes are on the crystal's structure and ground state.", "In its magnetic order, a distortion strains the crystal by up to 0.6% and shifts atoms by up to 0.05 Å, which is averaged out in the structure that is given.", "Without a U, the gap in r²SCAN of a compound with moments on an open d shell can be several times too narrow.", "The ground state leaves out spin–orbit coupling, which is strong on Ru, and can change or remove the moments, and with them the order and any gap."]}, "run_times": {"this_property": ["HSE06 single point with band energies (30 atoms, 24 k-points, bands at 5 k-points, spin-polarised): 2.1 min on 16 vCPUs (Intel Xeon).", "r²SCAN single point with independent-particle optics (30 atoms, 96 k-points, 48-point k-mesh for the optics, 226 bands, k·p interpolation between the k-points, spin-polarised): 95 s on 16 vCPUs (Intel Xeon).", "r²SCAN single point with independent-particle optics (30 atoms, 96 k-points, 1 k-point for the optics, 45 empty bands, spin-polarised): 59 s on 16 vCPUs (Intel Xeon).", "Together these used 74 vCPU-minutes."]}}